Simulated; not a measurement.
{"formula": "Ba12Pt5As", "space_group": "C2/m", "property": "plasma frequency and Fermi velocity", "method": {"name": "r²SCAN+rVV10", "program": "The DFT code and BoltzTraP2 26.3.1", "known_error": "In our tests on 28 metals, its plasma frequencies missed the measured ones by 13% in the median and were mostly too high, most of all in the magnets Fe and FeSn, at 1.7 and 2.6 times the measured."}, "notes": ["BoltzTraP2 interpolated the bands from 1586 irreducible k-points. The sums over the Fermi surface are at 300 K, without spin–orbit coupling. The plasma frequency is Drude's, unscreened. All electrons are taken to have one mean free path λ, which isn't calculated. Correlations that make electrons heavier are left out."], "values": {"plasma_frequency_eV": 1.5, "rms_fermi_velocity_1e5_m_per_s": 2.42, "resistivity_times_mean_free_path_1e-16_ohm_m2": 59.0, "lowest_plasma_frequency_eV": 1.28, "highest_plasma_frequency_eV": 1.6, "resistivity_times_mean_free_path_along_best_axis_1e-16_ohm_m2": 54.6, "resistivity_times_mean_free_path_along_worst_axis_1e-16_ohm_m2": 70.3}, "structure": {"cell": {"a": 7.937, "b": 13.75, "c": 15.33, "beta": 99.75}, "sites": [["Ba", "4i", 0.1972, 0, 0.6133], ["Ba", "4i", 0.3692, 0, 0.1099], ["Ba", "8j", 0.1305, 0.1667, 0.8897], ["Ba", "8j", 0.2069, 0.3301, 0.6134], ["Pt", "2a", 0, 0, 0], ["Pt", "4g", 0, 0.333, 0], ["Pt", "4h", 0, 0.1668, 0.5], ["As", "2d", 0, 0.5, 0.5]], "relaxed_in": "r²SCAN+rVV10", "starting_structure": "a calculated one from the Alexandria database"}, "ground_state": {"method": "r²SCAN+rVV10", "program": "dft", "energy_above_hull_meV_per_atom": 42, "magnetic_order": "none"}, "notes_on_the_results": {"notes": ["The plasma frequency is 1.28 eV at 4° from the normal to the ab plane and 1.60 across that direction, with a root mean square of 1.50. On their own k-mesh, these sums have 0.67 states per eV and atom at the Fermi level.", "The resistivity times λ is 70.3 × 10⁻¹⁶ Ω m² at 4° from the normal to the ab plane and 54.6 across that direction, with a harmonic mean of 59.0."]}, "run_times": {"this_property": ["r²SCAN+rVV10 single point with band energies, 10 runs (18 atoms, 60 k-points): from 34 s (bands at 34 k-points) to 3.5 min (bands at 793 k-points) on 16 vCPUs (Intel Xeon), summing to 19 min.", "BoltzTraP2, band interpolation and Boltzmann transport, 5 runs (18 atoms, 9 bands): from 2 s (34 irreducible k-points) to 10 s (1,586 irreducible k-points) on 4 vCPUs (AMD EPYC), summing to 19 s.", "Together these used 5.1 vCPU-hours."]}}